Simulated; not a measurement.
{"formula": "Ti2NbAl5", "space_group": "I4/mmm", "property": "Bader charges", "method": {"name": "r²SCAN, with Bader's analysis of the density", "program": "our DFT code", "known_error": "In our tests on over 100 crystals, our DFT code's and VASP's mean charges of an element differed by 0.01 e in the median, and by about 0.3 e at most, in perchlorates, where our DFT code's match a calculation with all the electrons."}, "notes": ["Sites are numbered by element in the order of the structure's list, and are given only where an element's atoms differ by 0.05 e or more.", "A Bader charge is not an oxidation state: in a salt it's usually smaller, and in an alloy it also counts how the atoms share the space.", "Our own script averages the atoms' charges, and gives any maximum of the density on a bond between two like atoms of a non-metal or metalloid to those atoms.", "Electrons between the atoms, as in an electride, count as an atom's unless the density has a maximum there."], "values": {"mean_charges_e": {"Ti": 0.74, "Nb": -0.43, "Al": -0.21}, "charges_of_unlike_sites_e": {"Al1": 0.12, "Al2": -0.29}, "mean_basin_volumes_Å3": {"Ti": 12.7, "Nb": 20.8, "Al": 16.2}}, "structure": {"cell": {"a": 3.933, "c": 16.417}, "sites": [["Ti", "4e", 0, 0, 0.2445], ["Nb", "2a", 0, 0, 0], ["Al", "2b", 0, 0, 0.5], ["Al", "8g", 0, 0.5, 0.1273]], "relaxed_in": "r²SCAN", "starting_structure": "a calculated one from the Alexandria database"}, "ground_state": {"method": "r²SCAN", "program": "our DFT code", "energy_above_hull_meV_per_atom": 29, "magnetic_order": "none"}, "run_times": {"this_property": ["Our DFT code, r²SCAN single point with Bader charges (8 atoms, 675 k-points): 22 s on 4 vCPUs (AMD EPYC)."]}}